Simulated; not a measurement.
{"subject": "Segregation of Ar to the coincidence interface of Mo(001) with TiN(001)", "series": ["Guests at the coincidence interface of Mo(001) with TiN(001), in which the guest changes", "Ar at the interfaces of Mo (bcc), in which the other material or the faces that meet changes"], "method": "Plane-wave PAW r²SCAN, at a cutoff of 510 eV, with no spin–orbit coupling, zero-point energy or entropy. The periodic cell has 146 sites and one guest for every 0.79 nm² of the interface, 8.9 Å from its images. Its size is fixed, and its second interface, whose atoms are held, is 15.0 Å away across the Mo. The learned potential PET-MAD proposed forms at the interface from 74 starts. r²SCAN relaxed 4 of those forms, mostly the likeliest to be lowest. The perfect crystal, in a cell of 128 sites, was searched likewise. The starts had the guest both on sites and in holes, and an atom that it replaces goes to the perfect crystal. The interface has more symmetry than the whole cell, so some of the forms that were relaxed may be near copies. Only the lowest of any that match is listed. A guest beside a vacancy wasn't tried, and a large one may lie lower there. Nor was it tried on the sites of the TiN or inside that, where it may lie lower. Relaxations ran to 0.015 eV/Å, looser than the program's default, on 5 k-points with a Gaussian smearing of 0.25 eV. Each energy is a single point on 33 k-points, at a smearing of 0.15 eV, with a search for lower electronic states, extrapolated to no smearing. In those the program solves a few k-points and interpolates to the rest, which isn't its default, and the search's trials take a coarser mesh. The other cells' meshes are about as dense. The other methods are such single points on r²SCAN's lowest structures, scaled to their own volume of Mo: PBEsol (480 eV, lengths × 0.9932) and RPBE (480 eV, lengths × 1.008). Neighbours are an element's atoms up to 1.25 times as far as its nearest. A segregation energy is a form's energy less that of the guest's lowest form in the perfect crystal, so a negative one means that the interface binds it. Whether the guest would dissolve or precipitate isn't tested.", "known_errors": "In our tests on 6 cases at interfaces, twice the area moved the lowest segregation energy by 0.04 eV on average (8% of the mean size, and at most 0.11 eV), and the change in the work of separation by 0.07 eV on average (8% of the mean size, and at most 0.18 eV). Harder searches on other potentials found a form over 0.05 eV lower, in the bulk or at the interface, in none of 20 random cases, and on the faces in 4 of 20. None of those tests had a compound wire or SiO2. ", "lab_check": "Too few measurements could be compared to pass or fail our segregation energies at interfaces. Against the only one, a loosely measured enthalpy at Al's interface with Al₂O₃, r²SCAN bound the guest too weakly, by 57% of the measured size.", "clean_interface": {"method": "r²SCAN", "surface_cells_of_wire_and_partner": [8, 9], "angle_between_their_shortest_lattice_vectors_deg": 45.0, "wire_strain_percent": 0, "partner_principal_strains_percent": [-0.7, -0.7], "wire_thickness_A": 15.0, "partner_thickness_A": 8.7, "wire_atoms_in_a_full_layer": 8, "wire_atoms_added_at_the_interface": 2, "wires_outer_layers": [{"atoms": 10, "spacing_from_the_partners_first_layer_A": 2.23}], "pairs_across_the_interface": {"Mo-N": {"shortest_A": 2.03, "within_2.7_A": {"pairs_per_nm2": 11.3, "mean_A": 2.19}}, "Mo-Ti": {"shortest_A": 2.56, "within_3.77_A": {"pairs_per_nm2": 46.6, "mean_A": 3.04}}}, "work_of_separation_J_m2": 2.38, "parted_face": "The faces keep the interface's own arrangement or number of atoms, so they aren't both perfect.", "work_of_adhesion_against_a_perfect_face_J_m2": 2.26, "work_of_parting_one_layer_within_the_wire_J_m2": 4.89, "found_by": "learned potentials' searches over translations and the number of the wire's atoms, with the lowest forms relaxed in r²SCAN. The orientation and termination were chosen, and the interface was kept sharp."}, "in_the_perfect_crystal": [{"form": "in place of Mo", "r²SCAN": {"site_without_the_guest": {"neighbours": "14 Mo at a mean 2.91 Å", "Voronoi_volume_A3": 15.6}, "guest_to_neighbours_A": {"Mo": [2.77, 2.77, 2.77, 2.77, 2.78, 2.78, 2.78, 2.78, 3.2, 3.2, 3.2, 3.2, 3.2, 3.2]}, "guest_Voronoi_volume_A3": 16.4, "largest_move_of_the_host_A": 0.05, "guest_Bader_charge_e": -0.3}}], "at_the_interface": [{"form": "in place of Mo, 1.0 Å from the plane", "r²SCAN": {"site_without_the_guest": {"neighbours": "1 Ti at a mean 2.56 Å, 9 Mo at a mean 2.73 Å and 4 N at a mean 3.54 Å", "Voronoi_volume_A3": 15.3}, "guest_off_that_site_A": 0.83, "guest_to_neighbours_A": {"Ti": [2.41], "Mo": [2.91, 3.02, 3.03, 3.08, 3.09, 3.14, 3.15, 3.24, 3.51], "N": [2.91, 2.92, 3.07, 3.07]}, "guest_Voronoi_volume_A3": 19.4, "largest_move_of_the_host_A": 0.61, "guest_Bader_charge_e": -0.18, "segregation_energy_eV": -4.03}}, {"form": "in place of Mo, 1.3 Å from the plane (the roomiest site)", "r²SCAN": {"site_without_the_guest": {"neighbours": "1 N at a mean 2.35 Å, 9 Mo at a mean 3.00 Å and 4 Ti at a mean 3.19 Å", "Voronoi_volume_A3": 17.7}, "guest_to_neighbours_A": {"Mo": [2.66, 2.67, 2.68, 2.68, 3.26, 3.28, 3.28, 3.28, 3.28], "N": [2.68], "Ti": [3.36, 3.36, 3.36, 3.36]}, "guest_Voronoi_volume_A3": 19.0, "largest_move_of_the_host_A": 0.14, "guest_Bader_charge_e": -0.19, "segregation_energy_eV": -2.8}}, {"form": "in place of Mo, 1.2 Å from the plane (the tightest site)", "r²SCAN": {"site_without_the_guest": {"neighbours": "1 N at a mean 2.03 Å and 4 Mo at a mean 2.58 Å", "Voronoi_volume_A3": 15.1}, "guest_off_that_site_A": 0.69, "guest_to_neighbours_A": {"Mo": [2.41, 2.54, 2.73, 2.82], "N": [2.55], "Ti": [2.95, 3.1, 3.41, 3.54]}, "guest_Voronoi_volume_A3": 18.5, "largest_move_of_the_host_A": 0.61, "guest_Bader_charge_e": -0.25, "segregation_energy_eV": -2.34}}], "lowest_form": {"segregation_energy_eV": {"r²SCAN": -4.03, "PBEsol": -3.27, "RPBE": -3.69}, "agreement": "The methods agree on the sign. In r²SCAN, PBEsol and RPBE the interface binds the guest. They span 0.76 eV, or 19% of the largest."}, "cohesion": {"method": "The cell is parted between its two materials by 13 Å of vacuum, with a dipole correction, and relaxed. The change in the work of separation is the guest's energy on the faces less that in its lowest form at the interface (Rice and Wang's measure), so a positive one strengthens it and a negative one embrittles it. This is ideal brittle parting, with no plasticity, and it matters only as far as the guest gathers there. r²SCAN relaxed 8 of the potential's forms on the faces. Some places that would also draw an added Mo atom out of the perfect crystal aren't counted for an added guest. The two materials stay joined at the cell's second interface.", "lab_check": "This sort missed its lab check, of the sign of a guest's effect on adhesion. With the guest in the lowest form that counted on either face, r²SCAN (in some cases r²SCAN+rVV10) had the right sign in 12 of 13 cases where it lowers a measured adhesion, and in 6 of 11 where it raises one (3 of 11 before we found values on oxides' faces unsound, and stopped counting them). With the guest kept on the wire's face those were 9 of 13 and 9 of 11. Most of the measurements are loose, and a bare face can be far more reactive than a real one.", "doubts": ["Some of these results are doubtful; see the notes after them."], "with_the_guest_on_the_face_of_the_wire": {"form": "1.6 Å beyond the outermost plane of the face of Mo, with one Mo site left empty 2.7 Å away", "r²SCAN": {"site_without_the_guest": {"neighbours": "5 Mo at a mean 2.62 Å"}, "guest_off_that_site_A": 2.74, "guest_to_neighbours_A": {"Mo": [3.08]}, "largest_move_of_the_host_A": 0.28, "guest_Bader_charge_e": -0.03, "change_in_work_function_eV": -0.19, "segregation_energy_eV": -8.82}, "change_in_work_of_separation_eV_per_guest": {"r²SCAN": -4.79, "PBEsol": -4.84, "RPBE": -4.87}, "at_this_coverage": {"r²SCAN": {"J_m2": -0.97, "percent_of_the_clean_work": -40.6}}, "agreement": "The methods agree on the sign. In r²SCAN, PBEsol and RPBE it lowers the work of this parting, which may not be the easiest. They span 0.08 eV, or 2% of the largest."}, "with_the_guest_on_the_face_of_the_other_material": {"form": "added, 3.1 Å beyond the outermost plane of the face of TiN", "r²SCAN": {"guest_to_neighbours_A": {"Ti": [3.31], "N": [3.78, 3.78, 3.79, 3.79]}, "largest_move_of_the_host_A": 0.01, "guest_Bader_charge_e": -0.02, "change_in_work_function_eV": -0.1, "segregation_energy_eV": -8.58}, "change_in_work_of_separation_eV_per_guest": {"r²SCAN": -4.55, "PBEsol": -4.58, "RPBE": -4.71}, "at_this_coverage": {"r²SCAN": {"J_m2": -0.92, "percent_of_the_clean_work": -38.6}}, "agreement": "The methods agree on the sign. In r²SCAN, PBEsol and RPBE it lowers the work of this parting, which may not be the easiest. They span 0.16 eV, or 3% of the largest."}, "notes_on_the_results": {"doubts": ["A form on the faces that relaxed about 0.1 eV lower isn't counted, since in it the guest and another defect lie apart."]}}, "structure": {"about": "The lowest form at the interface, relaxed in r²SCAN, in Å, from the guest outwards. The interface is normal to z.", "cell": [[6.301, 6.301, 0.0], [-6.301, 6.301, 0.0], [-0.391, -0.391, 23.641]], "atoms": "Ar 0.00 0.00 0.00; Ti -0.22 -0.20 2.39; Mo 1.46 1.48 -2.04; N 1.86 -0.20 2.24; N -0.21 1.87 2.23; Mo 2.96 -0.21 -0.58; Mo -0.23 2.97 -0.57; N -0.21 -2.30 2.02; N -2.31 -0.20 2.02; Mo 1.45 -1.84 -2.00; Mo -1.85 1.46 -2.00; Mo -0.21 -3.11 -0.31; Mo -3.13 -0.20 -0.32; Mo -1.82 -1.81 -1.96; Ti 1.82 1.83 2.25; Mo -0.18 -0.17 -3.51; Ti 1.82 -2.23 2.23; Ti -2.24 1.83 2.22; Ti -2.24 -2.23 2.19; Mo 3.84 2.05 0.22; N -0.21 -0.20 4.35; Mo 2.03 3.86 0.22; Ti 3.99 -0.20 2.14; Ti -0.22 4.00 2.15; Mo 3.82 -2.47 0.25; Mo 2.94 -0.17 -3.60; Mo -0.18 2.95 -3.60; Mo 2.01 -4.28 0.24; Ti 1.91 -0.20 4.36; Ti -0.21 1.92 4.36; Mo -0.18 -3.29 -3.55; Mo -3.30 -0.17 -3.55; Ti -0.21 -2.32 4.29; Ti -2.33 -0.20 4.29; N 3.99 1.90 2.24; N 1.88 4.00 2.24; Ti -0.22 -4.45 2.18; Ti -4.46 -0.20 2.18; N 1.89 1.90 4.31; N 3.98 -2.31 2.25; N 1.89 -2.30 4.30; N -2.31 1.90 4.30; Mo 4.65 1.33 -2.11; Mo 1.32 4.66 -2.11; N 1.88 -4.41 2.26; Mo 4.62 -1.67 -2.13; N -2.31 -2.30 4.26; Mo 2.97 2.98 -3.52; Mo 1.38 1.39 -5.14; Mo 1.29 -5.00 -2.08; Mo 1.38 -1.74 -5.14; Mo -1.75 1.39 -5.14; Mo 2.97 -3.32 -3.53; Mo -1.75 -1.74 -5.14; N 3.99 -0.20 4.30; N -0.21 4.00 4.30; Ti 3.99 1.89 4.26; Ti 1.88 4.00 4.26; N -0.21 -4.40 4.29; N -4.42 -0.20 4.28; Mo 6.17 -0.12 -0.22; Ti 3.99 -2.30 4.28; Ti -0.23 -0.21 6.38; Ti 1.89 -4.40 4.28; N 6.08 -0.21 2.10; Mo -0.19 -0.18 -6.67; N 1.90 -0.20 6.44; N -0.21 1.91 6.44; N -0.20 -2.30 6.41; N -2.31 -0.19 6.41; Ti 1.92 1.93 6.43; Mo 4.53 1.41 -5.16; Mo 1.40 4.54 -5.16; Mo 4.53 -1.76 -5.16; Ti 1.93 -2.30 6.44; Ti -2.31 1.94 6.44; Mo 6.12 -0.17 -3.64; Ti -2.32 -2.31 6.41; Mo 1.40 -4.89 -5.16; Mo 2.95 -0.18 -6.70; Mo -0.19 2.96 -6.70; Ti 6.09 -0.20 4.34; Mo -0.19 -3.32 -6.70; Mo -3.33 -0.18 -6.69; Ti 4.00 -0.22 6.48; Ti -0.23 4.01 6.48; Ti -0.23 -4.38 6.42; Ti -4.39 -0.22 6.42; N 3.99 1.89 6.43; N 1.88 4.01 6.43; Mo 2.96 2.97 -6.67; N 4.00 -2.29 6.45; N 1.89 -4.40 6.40; Mo 2.96 -3.34 -6.67; Mo 1.38 1.39 -8.28; N -0.22 -0.21 8.57; Mo 1.37 -1.76 -8.29; Mo -1.77 1.38 -8.29; Ti 1.84 -0.15 8.47; Ti -0.16 1.85 8.47; Mo -1.77 -1.76 -8.31; Ti -0.19 -2.28 8.48; Ti -2.29 -0.17 8.48; N 6.09 -0.20 6.40; N -2.30 -2.28 8.37; N 1.92 1.94 8.56; Mo 6.12 -0.17 -6.70; N 1.91 -2.32 8.58; N -2.33 1.93 8.58; Mo 4.53 1.40 -8.29; Mo 1.39 4.54 -8.29; N 3.98 -0.22 8.68; N -0.23 4.00 8.68; Mo 4.53 -1.76 -8.24; N -0.22 -4.36 8.57; N -4.37 -0.21 8.57; Ti 4.00 1.86 8.57; Ti 1.85 4.02 8.57; Ti 4.01 -2.28 8.57; Mo 1.38 -4.91 -8.29; Ti 1.85 -4.43 8.47; Mo -0.21 -0.19 -9.82; Mo 2.94 -0.18 -9.81; Mo -0.19 2.95 -9.82; Mo -0.20 -3.33 -9.83; Mo -3.34 -0.19 -9.83; Ti -0.14 -6.42 8.44; Mo 2.96 2.97 -9.82; Mo -0.54 -0.53 10.73; Mo 2.94 -3.35 -9.82; Mo 2.78 -0.69 10.77; Mo -0.70 2.79 10.77; Mo 2.45 2.46 10.71; Mo -0.55 -3.84 10.72; Mo -3.86 -0.54 10.72; Mo 6.12 -0.17 -9.81; Mo 1.36 1.37 -11.44; Mo 2.71 -3.58 10.73; Mo 1.35 -1.76 -11.45; Mo -1.77 1.36 -11.45; Mo -1.78 -1.77 -11.50; Mo 5.52 -0.77 10.80; Mo 4.51 -1.77 -11.26; Mo 4.52 1.41 -11.41; Mo 1.40 4.54 -11.41; Mo 1.37 -4.92 -11.45"}, "run_times": ["relaxations with the learned potential PET-MAD, which propose the guest's sites, 3 runs (128 to 146 atoms): 139 to 257 s each on 16 vCPUs (AMD EPYC).", "r²SCAN relaxation, 12 runs (128 to 147 atoms): 151 to 1,107 s each on 8 vCPUs (AMD EPYC, Intel Xeon).", "r²SCAN single point, with a search for lower electronic states, in the DFT code, 3 runs (128 to 146 atoms): 35 to 78 s each on one H200.", "r²SCAN single point, with a search for lower electronic states, in the DFT code, 4 runs (128 to 146 atoms): 746 to 1,364 s each on 16 vCPUs (Intel Xeon).", "PBEsol stresses of the perfect crystal, for its lattice, in the DFT code (1 atoms): 5 s on 16 vCPUs (AMD EPYC).", "PBEsol single point, with a search for lower electronic states, in the DFT code, 3 runs (128 to 146 atoms): 269 to 428 s each on 16 vCPUs (AMD EPYC).", "RPBE stresses of the perfect crystal, for its lattice, in the DFT code (1 atoms): 4 s on 16 vCPUs (AMD EPYC).", "RPBE single point, with a search for lower electronic states, in the DFT code, 3 runs (128 to 146 atoms): 164 to 566 s each on 16 vCPUs (AMD EPYC, Intel Xeon).", "PBEsol single point, with a search for lower electronic states, in the DFT code, 5 runs (146 to 147 atoms): 28 to 52 s each on one H100.", "RPBE single point, with a search for lower electronic states, in the DFT code, 2 runs (146 atoms): 24 to 34 s each on one H200.", "r²SCAN relaxation (146 atoms): 21 s on one H200.", "r²SCAN relaxation, 8 runs (146 to 147 atoms): 844 to 4,124 s each on 16 vCPUs (AMD EPYC, AMD EPYC 9755, Intel Xeon).", "r²SCAN relaxation (146 atoms): 66 s on one H100.", "r²SCAN single point, with a search for lower electronic states, in the DFT code, 3 runs (146 to 147 atoms): 77 to 87 s each on one H100.", "RPBE single point, with a search for lower electronic states, in the DFT code, 3 runs (146 to 147 atoms): 35 to 53 s each on one H100."]}